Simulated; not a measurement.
{"formula": "AlNbO4", "space_group": "C2/m", "property": "point defect", "of": {"defect": "O vacancy", "site": ["O", "4i", 0.3651, 0, 0.8056]}, "method": {"name": "r²SCAN supercell at one k-point, searched from several starting structures in PBEsol, corrected for its size, and set against HSE06's band edges", "program": "VASP 6.6.1, with our DFT code for the band edges and the permittivity, our DFT code for the search for higher spins, and pydefect 0.10.1 for the correction", "known_error": "Seven anion vacancies' levels were 0.6 eV from measured ones on average; formation energies were 0.5 eV off for Schottky and Frenkel pairs, nearly all in halides, and a like calculation of neutral oxygen vacancies was 0.8 eV off."}, "notes": ["In such a compound of Nb, HSE06's gap may be too wide as well as too narrow, and the levels' depths err with it. The edges' error also passes into the formation energies of charged states, and of those with a shallow or localised carrier.", "The remaining notes are on the crystal's structure and ground state.", "A crystal with this formula and space group has been made, but this one began from another, predicted structure, and needn't have the same arrangement of atoms.", "In a wide-gap oxide of Ti, V, Nb, Ta, Mo or W, the gap in r²SCAN is typically 0 to 15% below the measured edge of absorption, by our tests."], "caution": "Some of these results are doubtful; see the notes after them.", "structure": {"cell": {"a": 11.828, "b": 3.769, "c": 6.611, "beta": 105.91}, "sites": [["Al", "4i", 0.0994, 0, 0.1814], ["Nb", "4i", 0.1905, 0, 0.7521], ["O", "4i", 0.0624, 0, 0.8778], ["O", "4i", 0.1291, 0, 0.4748], ["O", "4i", 0.2659, 0, 0.1721], ["O", "4i", 0.3651, 0, 0.8056]], "relaxed_in": "r²SCAN", "starting_structure": "a calculated one from the Materials Project"}, "values": {"host_band_gap_eV": 4.67, "stable_charges": null, "transition_levels": [{"charges": "+2/+1", "above_valence_band_eV": 3.25, "below_conduction_band_eV": 1.42}, {"charges": "+1/0", "above_valence_band_eV": null, "below_conduction_band_eV": null}], "formation_energy_with_fermi_level_at_valence_band_top_eV": {"+2": -4.81, "+1": -1.56, "0": null}, "formation_energy_with_fermi_level_in_mid_gap_eV": -0.14, "growth_for_these_energies": {"favours_the_defect": "most", "chemical_potentials_from_elements_at_0_K_eV": {"O": -3.2}, "in_equilibrium_with": ["the phases into which the crystal would decompose, in its place", "solid Nb₂O₅ from the Materials Project", "solid Nb₁₂O₂₉ from the Materials Project"]}, "opposite_growth": {"chemical_potentials_from_elements_at_0_K_eV": {"O": -1.1}, "in_equilibrium_with": ["the phases into which the crystal would decompose, in its place", "O₂ gas at 1000 K and 1 bar"], "adds_to_formation_energy_eV": 2.1}, "unpaired_electrons": {"+2": 0, "+1": 1, "0": null}, "capture_of_a_carrier": {"charge_before": 1, "captures": "hole", "zero_phonon_line_eV": 3.25, "relaxation_energy_eV": 0.93, "mean_phonon_energy_meV": 86, "huang_rhys_factor": 10.8, "classical_barrier_to_nonradiative_capture_eV": 1.46, "emission_peak_if_radiative_eV": 2.32, "emission_width_at_300_K_eV": 0.69}}, "ground_state": {"method": "r²SCAN", "program": "our DFT code", "energy_above_hull_meV_per_atom": 51, "magnetic_order": "none"}, "notes_on_the_results": {"notes": ["Charges from +2 to −2 were calculated, in a supercell of 96 atoms whose images lie 10.0 Å apart. There, at one mean-value k-point, away from Γ, VASP relaxed twelve defect structures with PBEsol, and then, with r²SCAN, the best at each charge that the defect held. A relaxation stops, often at its first step in the second functional, once it is predicted to gain under 4 meV more in the first or 8 meV in the second, and that gain is counted. One that runs out of steps may have up to 50 meV left. The size correction (after Kumagai and Oba) uses a static permittivity of 8.0 to 14.4 by axis. Of three sites it is on the one that is lowest at a charge of +2, by 1.38 and 1.45 eV in PBEsol. Its other charges were started only there, and on another site its levels may differ. Of the four sites that O has, only three were calculated.", "Aligned by the mean electrostatic potential, HSE06's valence-band top lies 0.77 eV below r²SCAN's, and its conduction-band bottom 0.38 eV above r²SCAN's, whose gap is 3.52 eV with the supercell's settings. Unless it is said below, a deep level stays put while those edges move, so its depth changes by that edge's shift.", "At a charge of +2, its 2 nearest Al (at first 1.93 Å away) move about 0.35 Å outwards, and its nearest Nb (at first 2.00 Å away) moves about 0.1 Å outwards. At a charge of +1, with one unpaired electron and 79% of the atoms' spin on one Nb, its 2 nearest Al (at first 1.93 Å away) move about 0.3 Å outwards, and its nearest Nb (at first 2.00 Å away) moves about 0.1 Å outwards. At a charge of 0, its 2 nearest Al (at first 1.93 Å away) move about 0.3 Å outwards, and its nearest Nb (at first 2.00 Å away) moves about 0.05 Å outwards.", "These energies put the crystal 24 meV per atom above its competing phases of other formulas, which is within the functional's error, so it is taken as level with them, which narrows the chemical potentials' range or fixes them.", "Where a closed shell's last filled and first empty orbitals lay close in energy and were at least partly localised, our DFT code relaxed it in r²SCAN both without spin and as a triplet. For the charge of 0, where they lay 0.02 eV apart, the triplet lies 0.08 eV higher than the closed shell once the spread carriers have moved with the band edges (0.30 eV lower before). So the spin at 0 is unsure in r²SCAN. No state with opposed spins and no net moment was sought.", "For the charge of 0 the higher spin is passed over only for how its spread carriers are counted. With the true, wider gap the defect might hold them otherwise than in r²SCAN, and that spin might then be the lower. So the energy at a charge of 0 turns on that, and isn't settled. That leaves the list of stable charges and the level (+1/0) unsettled.", "At a charge of +1 the defect can capture a hole from the valence-band top, which frees 3.25 eV. The atoms then move, by 1.6 amu^½ Å in mass-weighted distance, and give 0.93 eV to phonons, so the emission peaks at 2.32 eV. Of that relaxation, 0.29 eV is the correction for the cell's size, mostly for the ions' polarisation beyond it. The motion and its forces are only those within the cell. By the forces that set off that motion, the phonons' mean energy is 86 meV, and so the Huang–Rhys factor is 11. That makes the band 0.67 eV wide at half its height in the cold, and 0.69 eV at 300 K. The two states' parabolas cross 1.5 eV up, which is the classical barrier to capture without light. Any error in HSE06's gap passes into these energies. Stiff modes rule the phonons' mean energy, so the Huang–Rhys factor is a lower bound. The hole is taken from its band's edge, though by this method it first traps itself in this crystal, by 0.95 eV, which would lower the zero-phonon line by as much. In our tests in GaN, this method's emission peaks were 0.15 to 0.9 eV too low.", "These numbers aren't settled, and are only for information. The charges that came out stable are +2, +1 and 0. With the Fermi level at the valence-band top, the formation energy came out at 2.84 eV at a charge of 0. Counted from the valence-band top, the runs put the level (+1/0) at 4.40 eV.", "O₂ is taken as no richer than at 1000 K and 1 bar, and all else is at 0 K. With the Fermi level less than 2.40 eV above the valence-band top its energy is below zero, so it would form until it had pushed the Fermi level back.", "The remaining notes are on the crystal's structure and ground state.", "The crystal lies 51 meV per atom above another structure of this formula, one from the Materials Project in space group C2/m too but with its atoms arranged differently."]}, "run_times": {"this_property": ["Our DFT code, r²SCAN single point (12 atoms, 72 k-points): 9 s on 4 vCPUs (AMD EPYC).", "Our DFT code, HSE06 single point with band energies (12 atoms, 36 k-points, bands at 4 k-points): 29 s on 16 vCPUs (AMD EPYC).", "Our DFT code, r²SCAN single point with band energies (12 atoms, 128 k-points, bands at 4 k-points): 12 s on 4 vCPUs (AMD EPYC).", "Our DFT code, r²SCAN DFPT Γ-point phonons, permittivity and Born charges with their ground state (12 atoms, 72 k-points, further k-points of its own for the field's response): 18 s on 16 vCPUs (AMD EPYC).", "pydefect, finite-size charge corrections, 13 runs: 2 to 3 s each on 4 vCPUs (Intel Xeon), summing to 31 s.", "Our DFT code, r²SCAN relaxation of a supercell's atoms, to compare its spins, 2 runs (95 atoms, 1 k-point): 2.7 min (spin-polarised, 4 steps) and 3.5 min (8 steps) on 4 vCPUs (Intel Xeon).", "Its runs, timed or not, include those on the perfect crystal, and any on an element, but not those behind its hull of competing phases."]}}